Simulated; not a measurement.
{"formula": "Ag2Si2O5", "space_group": "Pbcn", "property": "spin–orbit splittings at the band edges", "method": {"name": "r²SCAN with spin–orbit coupling", "program": "dft", "known_error": "In our tests on 11 semiconductors with no atom heavier than tellurium, r²SCAN's split-off energies were typically 5% under the measured ones (in Carrier and Wei, arXiv:cond-mat/0403409), while its gaps are usually too narrow, and its spin splittings have had only one test against measurement (Sakano et al., arXiv:1205.3005)."}, "notes": ["The bands, and so the gap, were made self-consistent with spin–orbit coupling, with no atom moved.", "The crystal has an inversion, which with time reversal keeps every level twofold, so no band's spins are split.", "Coordinates of k are in the reciprocal axes of the conventional cell.", "The remaining notes are on the crystal's structure and ground state.", "r²SCAN puts Cu's and Ag's filled d levels too high, so such a compound's gap is typically 0.8 to 1.5 eV too narrow, and can close."], "values": {"r²SCAN_gap_without_the_coupling_eV": 1.68, "r²SCAN_gap_with_the_coupling_eV": 1.64, "valence_top_at": "near k = (0, 0.46, 0)", "conduction_bottom_at": "Γ", "valence_spin_splitting_meV": 0, "valence_spin_splitting_coefficient_α_eV_Å": 0, "conduction_spin_splitting_meV": 0, "conduction_spin_splitting_coefficient_α_eV_Å": 0}, "structure": {"cell": {"a": 6.337, "b": 4.922, "c": 16.201}, "sites": [["Ag", "8d", 0.1163, 0.2285, 0.0384], ["Si", "8d", 0.1076, 0.2352, 0.8381], ["O", "4c", 0, 0.7037, 0.25], ["O", "8d", 0.0453, 0.3041, 0.586], ["O", "8d", 0.1751, 0.0855, 0.3434]], "relaxed_in": "r²SCAN", "starting_structure": "a calculated one from the Materials Cloud three-dimensional crystals database, as copied in the data set Massive Atomic Diversity"}, "ground_state": {"method": "r²SCAN", "program": "dft", "energy_above_hull_meV_per_atom": 40, "magnetic_order": "none"}, "notes_on_the_results": {"notes": ["Without the coupling, neither edge is a threefold level that lies clear of the other bands, so no split-off energy is given."]}, "run_times": {"this_property": ["r²SCAN+SOC single point with band energies (36 atoms, 24 k-points, with a search for the band edges over many further k-points): 34 s on 16 vCPUs (AMD EPYC)."]}}